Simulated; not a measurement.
{"material": "amorphous SiO₂/largely crystalline HfO₂ with an oxide layer of 75% Na and 25% Ti", "family": "dipole layers between amorphous silica and largely crystalline hafnia", "design": {"dopant": "Ti", "codopant": "Na", "share": 75}, "added_cations_1e14_per_cm2": {"Na": 5.44, "Ti": 1.81}, "method": "Learned potentials made this structure. NEP89 quenched the two films, and PET-MAD relaxed them, and then, with every mass set to 25 u, melted the middle of the stack at 5000 K, held it at 3200 K for 4.5 ps, cooled it to 1400 K in 9 ps and then to 100 K, and relaxed it. r²SCAN at 500 eV (PAW, Γ point, dipole correction) then relaxed it for up to 12 steps, towards 0.12 eV/Å. Atoms tagged 0 stayed where the potentials put them, and those tagged 2 moved as one body. The undoped stacks' and crystalline oxides' values were calculated beforehand in the DFT code, with the same PAW files. A threshold shift is the vacuum step of a blank, which is the same stack with a layer of HfO₂, less this stack's.", "check_against_measurements": "This method missed its check: for six elements, differences between mean shifts were 0.32 V off, where 0.25 was allowed and predicting no change gives 0.44. That supports a large change's direction, and not its size. The other quantities are unchecked. No measured shift was compared for Na. Measured with Ti alone, in other stacks: about +0.25 V for 1 nm of its oxide (Maeng et al., Applied Physics Letters 96, 082905, 2010).", "limits": "There is no silicon channel, gate metal or fixed charge, and the layer was put at the interface by hand. The potentials have no explicit long-range electrostatics. PET-MAD's energies favour large dipoles more than r²SCAN's do, so it probably exaggerates differences between layers. The slab's free faces can set its gap. The melt's height is fixed by an assumed volume for each oxide, which the added thickness mostly repeats.", "note": "This is one small glass. Its step scatters from glass to glass by 0.6 to 1.2 V, depending on the layer, so only the mean of many is a prediction. A state's shares are as the DFT code divides it among the atoms, and another division would give other shares.", "zero_of_the_shifts": "The blank only adds HfO₂ to HfO₂, which should shift nothing, yet its vacuum step lies 0.26 ± 0.05 V from that of the stack with no layer, for an unknown cause. So the zero of these shifts is unsure by about that much, and those from the blank were mostly more negative than the measured ones.", "threshold_shift_of_all_cells_V": {"mean": -1.309, "standard_error": 0.075, "cells": 128, "mean_from_the_stack_with_no_layer": -1.045}, "r2SCAN": {"vacuum_step_hafnia_less_silica_eV": -0.107, "slab_gap_eV": 3.582, "highest_filled_state_shares": {"Si": 0.05, "O": 0.94, "Hf": 0.0, "Ti": 0.0, "Na": 0.01}, "lowest_empty_state_shares": {"Si": 0.01, "O": 0.24, "Hf": 0.01, "Ti": 0.72, "Na": 0.02}, "threshold_shift_V": -1.436, "largest_force_left_eV_per_angstrom": 0.052, "dopants": {"Na": {"effective_coordination_number": 3.79, "oxygen_bond_angstrom": 2.356, "share_of_its_oxygens_on_Si": 0.57, "share_of_its_oxygens_on_Hf": 0.52}, "Ti": {"effective_coordination_number": 3.6, "oxygen_bond_angstrom": 1.823, "share_of_its_oxygens_on_Si": 0.29, "share_of_its_oxygens_on_Hf": 0.57}}, "Si_O_Si_bridges": 45, "oxygens_on_one_Si": 6, "O_O_bonds": 0}, "structure_from_the_learned_potentials": {"cell_angstrom": [10.5, 10.5, 27.0], "elements": "Si O Si Si Si O O O O Si O O Si O O O O O Si O O Si O O Si Si O Si O Si O O O O Si O O Si O Si O O O Si Si O Si Si Si O Si O O O Si O O O O O O O O Si O O O O O Si O O Hf O Hf O O O O O O Hf O O O Hf Hf O Hf O O Hf Hf Hf O O Hf O Hf O O Hf Hf Hf O Hf O O O Hf O O Hf Hf Hf O O O O O O Hf O O Hf O O O O O O O O O O Hf O O Hf Hf O O O O Ti Ti O O Na O Na Na O O Na Na Na O O", "tags": "000010011100010000011100110110011101101110000110110000111001101111001000221212122212212122222111211121122122221122122121122111222221111112111111111111111111111", "positions_angstrom": [[8.664, 9.329, 6.194], [10.185, 8.838, 6.133], [7.684, 6.596, 6.047], [7.259, 2.282, 8.473], [8.134, 9.307, 12.763], [2.057, 10.131, 6.115], [5.978, 1.662, 7.679], [2.621, 6.386, 11.638], [5.165, 7.387, 11.582], [2.746, 2.377, 9.016], [9.453, 3.037, 5.2], [3.985, 9.291, 7.59], [4.941, 5.082, 6.22], [10.168, 10.263, 9.624], [10.035, 4.465, 7.449], [1.264, 8.725, 8.179], [8.048, 9.364, 7.714], [1.68, 3.224, 8.246], [7.469, 8.053, 8.514], [3.715, 10.248, 12.638], [3.549, 7.395, 9.473], [2.266, 9.923, 12.15], [6.226, 5.941, 5.704], [8.746, 0.332, 5.584], [5.175, 4.314, 9.122], [3.975, 6.549, 10.787], [8.416, 2.32, 7.358], [9.244, 0.77, 10.508], [4.215, 3.029, 9.242], [5.539, 1.998, 6.134], [4.389, 0.881, 5.863], [0.095, 6.239, 12.602], [0.476, 7.798, 10.505], [7.917, 1.394, 9.718], [3.386, 0.126, 6.904], [2.305, 1.983, 10.517], [0.534, 4.9, 9.86], [2.026, 5.938, 6.068], [8.869, 10.459, 11.863], [6.106, 8.62, 11.039], [6.721, 3.69, 9.145], [6.88, 1.986, 5.211], [7.811, 8.13, 5.446], [4.512, 8.522, 8.892], [0.859, 4.606, 8.363], [10.122, 2.085, 10.968], [1.135, 2.112, 11.648], [1.22, 8.806, 6.557], [1.17, 7.184, 11.853], [4.796, 5.222, 10.39], [9.922, 4.499, 5.82], [8.8, 5.603, 5.425], [1.813, 5.718, 7.669], [5.887, 7.891, 8.373], [8.992, 6.375, 13.063], [4.866, 3.754, 12.758], [6.558, 9.47, 12.318], [4.932, 5.23, 7.824], [3.539, 5.602, 5.602], [2.148, 9.749, 10.491], [1.206, 0.683, 12.472], [0.9, 5.006, 5.304], [5.09, 9.501, 10.092], [0.874, 9.136, 9.679], [7.474, 8.262, 10.142], [8.345, 9.534, 14.301], [4.967, 3.49, 5.91], [1.839, 7.519, 5.815], [8.536, 7.788, 12.41], [8.409, 1.913, 5.787], [7.998, 6.759, 7.662], [3.024, 1.074, 8.148], [6.905, 5.794, 20.274], [8.017, 4.044, 19.983], [5.224, 0.546, 17.702], [0.238, 0.542, 19.786], [3.772, 4.035, 16.294], [8.348, 2.295, 21.797], [9.345, 5.979, 17.494], [5.539, 2.292, 21.749], [0.237, 4.037, 19.782], [4.241, 0.542, 21.372], [3.034, 2.398, 14.42], [2.769, 0.541, 19.98], [8.019, 0.546, 19.984], [0.112, 7.511, 17.704], [1.654, 2.291, 20.263], [1.378, 7.582, 16.16], [1.655, 9.292, 20.265], [3.097, 9.293, 21.795], [3.096, 2.294, 21.789], [9.493, 4.042, 21.37], [1.655, 5.79, 20.264], [10.402, 4.082, 17.601], [6.487, 0.582, 16.066], [9.404, 9.131, 17.447], [6.906, 9.296, 20.272], [2.829, 5.425, 14.3], [5.344, 7.564, 17.638], [6.542, 4.005, 16.389], [5.489, 0.544, 19.79], [2.682, 9.275, 16.584], [2.679, 5.794, 16.369], [9.492, 0.544, 21.372], [8.35, 5.793, 21.8], [2.664, 2.271, 16.452], [0.291, 2.293, 21.742], [5.54, 5.793, 21.748], [2.767, 7.542, 19.982], [6.903, 2.295, 20.273], [6.395, 5.566, 14.442], [4.086, 2.245, 17.95], [4.242, 7.541, 21.374], [4.239, 4.042, 21.373], [10.455, 0.613, 17.633], [0.236, 7.541, 19.782], [5.539, 9.291, 21.745], [3.919, 7.643, 16.025], [3.096, 5.792, 21.794], [3.807, 0.454, 16.155], [6.632, 2.191, 18.134], [9.495, 7.542, 21.373], [8.349, 9.298, 21.799], [1.341, 2.247, 18.09], [5.152, 4.076, 17.754], [1.276, 4.029, 16.158], [5.488, 7.542, 19.789], [0.291, 5.79, 21.739], [5.488, 4.042, 19.79], [2.768, 4.044, 19.977], [0.291, 9.287, 21.741], [6.632, 5.862, 18.093], [9.066, 0.724, 16.1], [4.109, 5.907, 17.864], [1.305, 0.458, 16.128], [7.79, 9.513, 16.279], [1.376, 5.777, 18.108], [8.017, 7.545, 19.989], [7.809, 2.355, 16.384], [7.712, 5.687, 16.154], [4.11, 9.252, 18.008], [1.383, 9.31, 18.165], [7.259, 2.754, 14.219], [6.656, 9.377, 18.098], [3.129, 3.859, 13.45], [6.63, 4.186, 13.388], [9.323, 2.36, 17.911], [1.446, 3.404, 12.534], [10.385, 0.262, 14.311], [1.573, 8.533, 12.74], [4.553, 1.068, 11.005], [4.708, 7.093, 13.978], [9.037, 3.978, 16.002], [8.162, 5.092, 12.444], [9.1, 4.356, 10.527], [4.945, 0.94, 14.202], [0.115, 4.472, 14.271], [6.852, 7.662, 16.165], [9.007, 6.365, 14.658]]}, "structure_after_r2SCAN": {"cell_angstrom": [10.5, 10.5, 27.0], "elements": "Si O Si Si Si O O O O Si O O Si O O O O O Si O O Si O O Si Si O Si O Si O O O O Si O O Si O Si O O O Si Si O Si Si Si O Si O O O Si O O O O O O O O Si O O O O O Si O O Hf O Hf O O O O O O Hf O O O Hf Hf O Hf O O Hf Hf Hf O O Hf O Hf O O Hf Hf Hf O Hf O O O Hf O O Hf Hf Hf O O O O O O Hf O O Hf O O O O O O O O O O Hf O O Hf Hf O O O O Ti Ti O O Na O Na Na O O Na Na Na O O", "tags": "000010011100010000011100110110011101101110000110110000111001101111001000221212122212212122222111211121122122221122122121122111222221111112111111111111111111111", "positions_angstrom": [[8.664, 9.329, 6.194], [10.185, 8.838, 6.133], [7.684, 6.596, 6.047], [7.259, 2.282, 8.473], [8.144, 9.385, 12.84], [2.057, 10.131, 6.115], [5.978, 1.662, 7.679], [2.643, 6.4, 11.672], [5.194, 7.385, 11.593], [2.742, 2.373, 9.028], [9.453, 3.037, 5.2], [3.985, 9.291, 7.59], [4.941, 5.082, 6.22], [10.178, 10.265, 9.654], [10.035, 4.465, 7.449], [1.264, 8.725, 8.179], [8.048, 9.364, 7.714], [1.68, 3.224, 8.246], [7.469, 8.053, 8.514], [3.732, 10.286, 12.662], [3.562, 7.394, 9.491], [2.287, 9.949, 12.162], [6.226, 5.941, 5.704], [8.746, 0.332, 5.584], [5.169, 4.317, 9.127], [3.994, 6.556, 10.813], [8.416, 2.32, 7.358], [9.268, 0.796, 10.534], [4.21, 3.034, 9.23], [5.539, 1.998, 6.134], [4.389, 0.881, 5.863], [0.135, 6.277, 12.662], [0.509, 7.797, 10.52], [7.943, 1.416, 9.723], [3.386, 0.126, 6.904], [2.319, 1.992, 10.534], [0.551, 4.914, 9.857], [2.026, 5.938, 6.068], [8.854, 10.518, 11.892], [6.131, 8.621, 11.051], [6.708, 3.69, 9.132], [6.88, 1.986, 5.211], [7.811, 8.13, 5.446], [4.512, 8.522, 8.892], [0.859, 4.606, 8.363], [10.163, 2.103, 10.996], [1.174, 2.136, 11.695], [1.22, 8.806, 6.557], [1.199, 7.209, 11.883], [4.793, 5.218, 10.4], [9.922, 4.499, 5.82], [8.8, 5.603, 5.425], [1.813, 5.718, 7.669], [5.887, 7.891, 8.373], [9.048, 6.456, 13.174], [4.933, 3.842, 12.894], [6.577, 9.475, 12.332], [4.932, 5.23, 7.824], [3.539, 5.602, 5.602], [2.162, 9.763, 10.501], [1.229, 0.699, 12.506], [0.9, 5.006, 5.304], [5.109, 9.498, 10.095], [0.888, 9.14, 9.693], [7.489, 8.244, 10.145], [8.322, 9.678, 14.378], [4.967, 3.49, 5.91], [1.839, 7.519, 5.815], [8.609, 7.876, 12.511], [8.409, 1.913, 5.787], [7.998, 6.759, 7.662], [3.024, 1.074, 8.148], [6.991, 5.928, 20.453], [8.103, 4.179, 20.162], [5.321, 0.674, 17.879], [0.324, 0.676, 19.965], [3.874, 4.156, 16.473], [8.434, 2.43, 21.976], [9.445, 6.112, 17.642], [5.625, 2.426, 21.928], [0.323, 4.172, 19.961], [4.327, 0.676, 21.552], [3.096, 2.514, 14.585], [2.855, 0.675, 20.16], [8.104, 0.681, 20.163], [0.208, 7.64, 17.884], [1.739, 2.426, 20.442], [1.479, 7.703, 16.338], [1.741, 9.426, 20.444], [3.183, 9.427, 21.974], [3.182, 2.428, 21.968], [9.579, 4.176, 21.55], [1.741, 5.925, 20.443], [10.5, 4.205, 17.777], [6.57, 0.714, 16.229], [9.494, 9.238, 17.569], [6.992, 9.43, 20.451], [2.899, 5.482, 14.436], [5.447, 7.686, 17.806], [6.652, 4.135, 16.573], [5.575, 0.679, 19.969], [2.785, 9.392, 16.775], [2.773, 5.908, 16.546], [9.578, 0.678, 21.552], [8.436, 5.927, 21.979], [2.757, 2.4, 16.641], [0.377, 2.427, 21.921], [5.625, 5.927, 21.927], [2.853, 7.676, 20.161], [6.989, 2.429, 20.452], [6.479, 5.645, 14.599], [4.174, 2.37, 18.129], [4.328, 7.675, 21.553], [4.325, 4.176, 21.552], [10.545, 0.726, 17.798], [0.322, 7.675, 19.961], [5.625, 9.426, 21.924], [4.027, 7.762, 16.184], [3.182, 5.926, 21.973], [3.898, 0.576, 16.333], [6.721, 2.318, 18.305], [9.581, 7.676, 21.552], [8.435, 9.432, 21.978], [1.426, 2.377, 18.258], [5.253, 4.201, 17.933], [1.373, 4.151, 16.334], [5.574, 7.676, 19.968], [0.377, 5.924, 21.918], [5.574, 4.176, 19.969], [2.854, 4.178, 20.156], [0.377, 9.421, 21.92], [6.727, 5.999, 18.26], [9.154, 0.833, 16.251], [4.201, 6.035, 18.03], [1.392, 0.579, 16.298], [7.867, 9.642, 16.418], [1.473, 5.9, 18.277], [8.103, 7.68, 20.168], [7.904, 2.478, 16.558], [7.816, 5.804, 16.316], [4.204, 9.37, 18.188], [1.466, 9.44, 18.339], [7.349, 2.873, 14.376], [6.757, 9.511, 18.248], [3.189, 3.933, 13.564], [6.695, 4.276, 13.533], [9.413, 2.474, 18.071], [1.508, 3.409, 12.598], [10.474, 0.323, 14.47], [1.599, 8.562, 12.751], [4.626, 1.098, 11.092], [4.8, 7.137, 14.136], [9.142, 4.099, 16.169], [8.202, 5.187, 12.566], [9.218, 4.37, 10.742], [4.944, 0.985, 14.349], [0.216, 4.559, 14.438], [6.955, 7.778, 16.318], [9.09, 6.461, 14.766]]}, "run_times": ["melt and quench of 2 cells with the learned potential PET-MAD, 64 runs (159 atoms): 2,550 to 6,234 s each on 4 vCPUs (AMD EPYC, Intel Xeon).", "r²SCAN relaxation, 128 runs (159 atoms): 99 to 938 s each on 16 vCPUs (AMD EPYC, Intel Xeon).", "HSE06 single point, 4 runs (159 atoms): 542 to 815 s each on 16 vCPUs (AMD EPYC, Intel Xeon)."]}